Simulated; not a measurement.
{"formula": "Ca2Zn2As3", "space_group": "C2/m", "property": "Seebeck coefficient against doping and temperature", "of": {"carriers": "holes"}, "method": {"name": "Boltzmann equation at a constant relaxation time, on r²SCAN's bands with spin–orbit coupling", "program": "The DFT code and BoltzTraP2 26.3.1", "known_error": "In our tests on 18 doped crystals with gaps under 1 eV in r²SCAN, it missed 76 measured coefficients by 24 μV/K in the median, and nine in ten by under 100."}, "notes": ["BoltzTraP2 interpolated the bands from 277 k-points that symmetry leaves distinct, and misses further points near the edges by about 1 meV.", "Each mass is that of one parabolic band with as many holes and the same conductivity or Seebeck coefficient. Those are of the holes alone, and count the undoped crystal's own among them.", "The values without an axis are for grains of all orientations side by side. In so low a symmetry the axes are the conductivity's principal ones, which are found anew at each doping and temperature.", "While one sign of carrier conducts, the coefficient depends on how the relaxation time changes with energy, and not on its length. The second set of values has scattering in proportion to the density of states, which in doped crystals missed measurements by more, nearly always falling short, and sometimes had the wrong sign.", "The highest power factor is sought among the dopings of 10¹⁷ to 10²¹ per cm³ that give the coefficient the carriers' own sign, and leave the Fermi level within 0.5 eV of the gap.", "Doping only moves the Fermi level in the static crystal's bands, which is crude at 10²¹ per cm³. Phonon drag and polarons are left out, and whether the crystal can be so doped or so heated isn't calculated."], "caution": "Some of these results are doubtful; see the notes after them.", "structure": {"cell": {"a": 15.58, "b": 4.171, "c": 11.551, "beta": 125.96}, "sites": [["Ca", "4i", 0.1076, 0, 0.4535], ["Ca", "4i", 0.234, 0, 0.8345], ["Zn", "4i", 0.0888, 0, 0.1552], ["Zn", "4i", 0.4579, 0, 0.1871], ["As", "4i", 0.1176, 0, 0.9643], ["As", "4i", 0.3443, 0, 0.6934], ["As", "4i", 0.4187, 0, 0.3747]], "relaxed_in": "r²SCAN", "starting_structure": "a calculated one, made by putting other elements into a structure from the Materials Project or the Crystallography Open Database and relaxing it with the learned potential PET-OMat"}, "values": {"net_doping_per_cm3": [1e+18, 1e+19, 1e+20, 1e+21], "seebeck_coefficient_microvolt_per_K": {"300 K": [483, 287, 106, 11], "600 K": [358, 354, 164, 27], "900 K": [93, 271, 199, 46]}, "seebeck_coefficient_with_scattering_by_density_of_states_microvolt_per_K": {"300 K": [441, 250, 91, -9], "600 K": [307, 327, 144, -8], "900 K": [108, 257, 174, 0]}, "seebeck_coefficient_by_axis_microvolt_per_K": {"best conducting": {"300 K": [483, 286, 106, 12], "600 K": [414, 354, 164, 25], "900 K": [177, 304, 199, 41]}, "second": {"300 K": [485, 289, 108, -5], "600 K": [232, 353, 165, 11], "900 K": [-64, 194, 196, 31]}, "third": {"300 K": [479, 283, 102, 50], "600 K": [155, 344, 161, 106], "900 K": [-68, 141, 211, 139]}}, "conductivity_over_relaxation_time_1e18_per_ohm_m_s": {"300 K": [0.073, 0.73, 6.7, 38], "600 K": [0.094, 0.65, 6.1, 37], "900 K": [0.54, 0.81, 5.6, 36]}, "conductivity_over_relaxation_time_by_axis_1e18_per_ohm_m_s": {"best conducting": {"300 K": [0.17, 1.6, 15, 89], "600 K": [0.2, 1.5, 14, 85], "900 K": [1.1, 1.7, 13, 80]}, "second": {"300 K": [0.045, 0.45, 4.1, 20], "600 K": [0.066, 0.41, 3.9, 20], "900 K": [0.46, 0.56, 3.5, 20]}, "third": {"300 K": [0.0091, 0.09, 0.79, 4.6], "600 K": [0.014, 0.078, 0.72, 5.9], "900 K": [0.1, 0.12, 0.68, 7.1]}}, "undoped_seebeck_coefficient_microvolt_per_K": {"300 K": -71, "600 K": 19, "900 K": 59}, "undoped_seebeck_coefficient_with_scattering_by_density_of_states_microvolt_per_K": {"300 K": -364, "600 K": -23, "900 K": 78}, "undoped_seebeck_coefficient_by_axis_microvolt_per_K": {"best conducting": {"300 K": 167, "600 K": 146, "900 K": 147}, "second": {"300 K": -437, "600 K": -193, "900 K": -101}, "third": {"300 K": -384, "600 K": -182, "900 K": -94}}, "undoped_conductivity_over_relaxation_time_1e18_per_ohm_m_s": {"300 K": 0.00022, "600 K": 0.067, "900 K": 0.53}, "undoped_conductivity_over_relaxation_time_by_axis_1e18_per_ohm_m_s": {"best conducting": {"300 K": 0.0004, "600 K": 0.12, "900 K": 1.0}, "second": {"300 K": 0.00022, "600 K": 0.062, "900 K": 0.46}, "third": {"300 K": 4.7e-05, "600 K": 0.014, "900 K": 0.1}}, "undoped_carriers_of_each_sign_per_cm3": {"300 K": 1400000000000000.0, "600 K": 5.2e+17, "900 K": 5.1e+18}, "fermi_level_below_the_valence_band_top_eV": {"300 K": [-0.08, -0.02, 0.07, 0.42], "600 K": [-0.21, -0.1, 0.05, 0.41], "900 K": [-0.24, -0.18, 0.01, 0.39]}, "conductivity_mass_in_electron_masses": {"300 K": [0.38, 0.39, 0.42, 0.74], "600 K": [0.43, 0.43, 0.46, 0.76], "900 K": [0.48, 0.48, 0.5, 0.79]}, "seebeck_mass_in_electron_masses": {"300 K": [0.92, 0.92, 0.83, 0.35], "600 K": [0.8, 0.8, 0.75, 0.45], "900 K": [0.73, 0.72, 0.69, 0.51]}, "highest_power_factor_over_relaxation_time_1e10_W_per_m_K2_s": {"300 K": 8.6, "600 K": 16, "900 K": 23}, "doping_at_that_power_factor_per_cm3": {"300 K": 5e+19, "600 K": 9e+19, "900 K": 1e+20}, "seebeck_coefficient_at_that_power_factor_microvolt_per_K": {"300 K": 162, "600 K": 170, "900 K": 172}, "gap_of_these_bands_eV": 0.49}, "ground_state": {"method": "r²SCAN", "program": "dft", "energy_above_hull_meV_per_atom": 8, "magnetic_order": "none"}, "notes_on_the_results": {"notes": ["The undoped crystal's own electrons and holes change the coefficient by 10 μV/K or more up to 10¹⁸ per cm³ at 600 K and up to 10¹⁹ at 900 K, and the second set's often at heavier doping and lower temperature too. Those values hang on the gap, and on giving electrons and holes the same relaxation time. r²SCAN usually makes a gap too narrow. HSE06 gives these bands a gap of 0.80 eV.", "The bands have a gap of 0.49 eV, against a gap of 0.49 eV without spin–orbit coupling.", "Within 0.3 eV of their top, the valence bands have maxima at a point near k = (0.54, 0, 0.11) (2 valleys). Here k is in the reciprocal axes of the conventional cell. Valleys with a barrier of under 15 meV between them count as one.", "The undoped values hang on the gap, and the coefficient above all on the assumption that electrons and holes have the same relaxation time. At 600 K the two sets disagree even in its sign, so the bands alone don't settle it. At 300 K they hold only for a perfect crystal, since a real one's defects can outnumber so few carriers.", "The remaining notes are on the crystal's structure and ground state.", "In r²SCAN, a gap as narrow as this crystal's is often half the real one, or less."]}, "run_times": {"this_property": ["r²SCAN+SOC single point with band energies, 3 runs (14 atoms, 81 k-points): from 57 s (bands at 40 k-points) to 2.6 min (bands at 183 k-points) on 16 vCPUs (Intel Xeon), summing to 4.8 min.", "BoltzTraP2, band interpolation and Boltzmann transport (14 atoms, 8 bands, 277 irreducible k-points): 4 s on 4 vCPUs (Intel Xeon).", "BoltzTraP2, band interpolation and search for valleys (14 atoms, 8 bands, 277 irreducible k-points): 3 s on 4 vCPUs (Intel Xeon).", "Together these used 77 vCPU-minutes."]}}